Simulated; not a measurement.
{"formula": "LaRhCuGaSn", "space_group": "P4/nmm", "property": "electric field gradients and quadrupole couplings", "method": {"name": "r²SCAN", "program": "dft", "known_error": "In our tests on 74 crystals, 83 quadrupole couplings of various elements lay typically 10% from the measured ones, and within 25% four times in five, though small ones can be far off."}, "notes": ["The gradients are for atoms at rest. Vzz is the tensor's principal value of largest size. A coupling is the size of eQVzz/h, for the isotope's tabulated quadrupole moment Q (Stone, IAEA, INDC(NDS)-0833, 2021).", "Spin–orbit coupling is left out, which can move the gradients at and beside Sn. In our tests it moved some heavy elements' by next to nothing, and Bi's in Bi₂Se₃ by over half."], "caution": "Some of these results are doubtful; see the notes after them.", "structure": {"origin_choice": 2, "cell": {"a": 4.545, "c": 9.86}, "sites": [["La", "2c", 0.25, 0.25, 0.2403], ["Rh", "2c", 0.25, 0.25, 0.5939], ["Cu", "2a", 0.75, 0.25, 0], ["Ga", "2b", 0.75, 0.25, 0.5], ["Sn", "2c", 0.25, 0.25, 0.86]], "relaxed_in": "r²SCAN", "starting_structure": "a calculated one from the Open Quantum Materials Database"}, "values": {"sites": {"La": {"Vzz_1e21_V_per_m2": 0.6, "asymmetry": 0.0, "isotope": "139La", "quadrupole_coupling_size_MHz": 2.99, "highest_NQR_line_MHz": 0.64}, "Rh": {"Vzz_1e21_V_per_m2": -3.4, "asymmetry": 0.0}, "Cu": {"Vzz_1e21_V_per_m2": -1.17, "asymmetry": 0.0, "Vzz_axis": "along c", "isotope": "63Cu", "quadrupole_coupling_size_MHz": 6.24, "highest_NQR_line_MHz": 3.12}, "Ga": {"Vzz_1e21_V_per_m2": 6.83, "asymmetry": 0.0, "isotope": "69Ga", "quadrupole_coupling_size_MHz": 28.3, "highest_NQR_line_MHz": 14.1}, "Sn": {"Vzz_1e21_V_per_m2": 1.68, "asymmetry": 0.0}}}, "ground_state": {"method": "r²SCAN", "program": "dft", "energy_above_hull_meV_per_atom": 15, "magnetic_order": "none"}, "notes_on_the_results": {"notes": ["By Löwdin's projections, Cu's d orbitals hold 9.74 electrons, and dxy + dx²−y² − (dxz + dyz)/2 − dz² is +0.02, with z along the axis of Vzz. These counts move charge from anions to cations, so they compare only between sites with like neighbours, and to about 0.03 electron. A positive imbalance makes Vzz more positive, but uneven p orbitals, which aren't counted, often outweigh it.", "At La, Rh, Ga and Sn, a coarser mesh of k-points may change the gradient by up to a quarter, or by 0.04 × 10²¹ V/m² where it is small."]}, "run_times": {"this_property": ["r²SCAN single point with electric field gradients, 2 runs (10 atoms): 14 s (968 k-points) and 22 s (1,960 k-points) on 16 vCPUs (AMD EPYC).", "r²SCAN single point (10 atoms, 432 k-points): 44 s on 4 vCPUs (AMD EPYC).", "Together these used 13 vCPU-minutes."]}}